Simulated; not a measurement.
{"material": "amorphous SiO₂/largely crystalline HfO₂ with an oxide layer of 50% Ba and 50% In", "family": "dipole layers between amorphous silica and largely crystalline hafnia", "design": {"dopant": "In", "codopant": "Ba", "share": 50}, "added_cations_1e14_per_cm2": {"Ba": 3.63, "In": 3.63}, "method": "Learned potentials made this structure. NEP89 quenched the two films, and PET-MAD relaxed them, and then, with every mass set to 25 u, melted the middle of the stack at 5000 K, held it at 3200 K for 4.5 ps, cooled it to 1400 K in 9 ps and then to 100 K, and relaxed it. r²SCAN at 500 eV (PAW, Γ point, dipole correction) then relaxed it for up to 12 steps, towards 0.12 eV/Å. Atoms tagged 0 stayed where the potentials put them, and those tagged 2 moved as one body. The undoped stacks' and crystalline oxides' values were calculated beforehand in the DFT code, with the same PAW files. A threshold shift is the vacuum step of a blank, which is the same stack with a layer of HfO₂, less this stack's.", "check_against_measurements": "This method missed its check: for six elements, differences between mean shifts were 0.32 V off, where 0.25 was allowed and predicting no change gives 0.44. That supports a large change's direction, and not its size. The other quantities are unchecked. No measured shift was compared for Ba. No measured shift was compared for In.", "limits": "There is no silicon channel, gate metal or fixed charge, and the layer was put at the interface by hand. The potentials have no explicit long-range electrostatics. PET-MAD's energies favour large dipoles more than r²SCAN's do, so it probably exaggerates differences between layers. The slab's free faces can set its gap. The melt's height is fixed by an assumed volume for each oxide, which the added thickness mostly repeats.", "note": "This is one small glass. Its step scatters from glass to glass by 0.6 to 1.2 V, depending on the layer, so only the mean of many is a prediction. A state's shares are as the DFT code divides it among the atoms, and another division would give other shares.", "zero_of_the_shifts": "The blank only adds HfO₂ to HfO₂, which should shift nothing, yet its vacuum step lies 0.26 ± 0.05 V from that of the stack with no layer, for an unknown cause. So the zero of these shifts is unsure by about that much, and those from the blank were mostly more negative than the measured ones.", "threshold_shift_of_all_cells_V": {"mean": -0.942, "standard_error": 0.076, "cells": 127, "mean_from_the_stack_with_no_layer": -0.672}, "r2SCAN": {"vacuum_step_hafnia_less_silica_eV": -0.151, "slab_gap_eV": 3.259, "highest_filled_state_shares": {"Si": 0.01, "O": 0.93, "Hf": 0.02, "Ba": 0.01, "In": 0.04}, "lowest_empty_state_shares": {"Si": 0.04, "O": 0.55, "Hf": 0.07, "Ba": 0.03, "In": 0.31}, "threshold_shift_V": -1.09, "largest_force_left_eV_per_angstrom": 0.111, "dopants": {"Ba": {"effective_coordination_number": 5.72, "oxygen_bond_angstrom": 2.74, "share_of_its_oxygens_on_Si": 0.48, "share_of_its_oxygens_on_Hf": 0.52}, "In": {"effective_coordination_number": 4.57, "oxygen_bond_angstrom": 2.111, "share_of_its_oxygens_on_Si": 0.47, "share_of_its_oxygens_on_Hf": 0.47}}, "Si_O_Si_bridges": 43, "oxygens_on_one_Si": 10, "O_O_bonds": 0}, "structure_from_the_learned_potentials": {"cell_angstrom": [10.5, 10.5, 29.0], "elements": "Si Si O O O O Si Si O Si Si Si O O Si O O O O O Si Si Si O Si Si O O Si Si O Si O O O O O Si Si O O O O O O O O O O O Si O Si O O O Si O O O Si O O O O O O O O Si Si O O O O O Hf Hf Hf O O O Hf O O O O O Hf O Hf O Hf O O O O Hf O O Hf O Hf Hf Hf O O Hf Hf O Hf O O O O O Hf O O O O O Hf Hf Hf O Hf O Hf O O O O O O Hf O O O O O Hf O Hf O Ba O O O In O In In Ba Ba In O O O Ba O O", "tags": "111011101000100000101010100111110001000011100110010010100101111001100101112111111212122221212121122212221112112222121112212121122211112222221121111111111111111111", "positions_angstrom": [[1.545, 0.609, 12.231], [8.088, 1.131, 9.045], [1.901, 5.696, 9.426], [2.651, 1.291, 7.075], [6.994, 6.882, 12.398], [8.399, 9.173, 12.23], [3.971, 8.546, 12.423], [8.625, 1.405, 5.966], [9.346, 6.925, 11.222], [2.862, 2.906, 7.006], [1.826, 6.92, 8.358], [10.411, 3.842, 5.916], [4.067, 6.926, 13.019], [6.499, 3.457, 7.239], [7.624, 4.631, 7.283], [4.256, 3.054, 6.084], [7.015, 5.874, 6.459], [8.949, 10.359, 5.543], [7.334, 8.058, 10.04], [7.37, 8.236, 5.417], [9.658, 9.281, 13.294], [3.783, 0.12, 7.113], [2.25, 4.119, 9.681], [3.461, 9.398, 6.082], [7.98, 7.792, 11.474], [7.291, 8.768, 8.624], [8.755, 1.414, 7.609], [8.89, 5.33, 13.224], [10.351, 2.408, 10.506], [7.819, 3.905, 10.128], [9.244, 9.981, 14.652], [7.279, 5.303, 12.8], [2.096, 7.242, 5.212], [6.136, 8.044, 7.734], [7.091, 1.838, 5.48], [0.958, 3.116, 9.556], [9.135, 4.276, 6.829], [0.604, 6.722, 5.7], [6.324, 7.329, 6.27], [3.176, 3.6, 8.464], [2.564, 1.283, 13.351], [0.396, 10.058, 12.61], [7.21, 2.389, 9.7], [7.843, 4.937, 8.847], [9.776, 2.42, 5.334], [2.634, 8.957, 13.27], [1.674, 8.382, 9.139], [1.421, 3.504, 6.499], [3.222, 7.095, 7.535], [9.284, 3.606, 10.735], [3.409, 7.758, 6.057], [8.639, 8.682, 7.664], [10.043, 6.339, 12.584], [4.869, 7.239, 5.548], [3.692, 8.38, 10.79], [10.0, 7.893, 5.435], [8.78, 8.806, 6.016], [2.359, 0.106, 10.834], [7.026, 10.352, 8.871], [6.969, 4.45, 11.388], [3.04, 2.414, 14.633], [6.344, 4.661, 13.892], [10.093, 7.69, 13.58], [5.224, 0.85, 6.888], [3.758, 9.966, 8.574], [4.668, 2.283, 14.719], [3.124, 3.933, 11.029], [0.204, 5.249, 5.079], [0.657, 6.54, 7.317], [2.837, 9.335, 9.811], [5.748, 2.313, 6.367], [9.45, 1.122, 9.971], [3.268, 7.659, 18.176], [9.095, 2.536, 19.626], [7.94, 2.428, 23.916], [9.051, 9.557, 20.035], [7.39, 5.849, 18.551], [4.887, 3.991, 19.731], [4.663, 7.527, 19.813], [6.219, 0.57, 18.25], [0.644, 8.289, 18.044], [2.69, 5.933, 23.909], [10.272, 7.869, 19.781], [10.381, 2.431, 23.858], [7.28, 5.88, 16.512], [7.942, 5.927, 23.911], [2.683, 9.432, 23.913], [10.335, 7.684, 21.902], [9.086, 7.68, 23.488], [4.53, 5.716, 16.261], [6.499, 9.428, 22.388], [3.72, 2.326, 19.92], [9.087, 0.677, 23.49], [0.718, 6.03, 20.235], [7.612, 4.175, 22.099], [6.041, 7.611, 18.4], [7.444, 8.886, 16.623], [3.833, 0.679, 23.488], [5.086, 0.678, 21.904], [7.615, 0.676, 22.102], [2.458, 2.296, 18.238], [5.086, 7.677, 21.902], [3.834, 7.681, 23.485], [3.836, 4.18, 23.49], [10.142, 0.765, 19.698], [6.252, 9.432, 20.258], [8.596, 7.493, 18.75], [1.25, 5.933, 22.382], [7.533, 9.374, 18.591], [3.876, 3.731, 17.814], [6.5, 5.927, 22.387], [7.614, 7.679, 22.1], [5.086, 4.178, 21.905], [10.337, 0.679, 21.903], [1.09, 9.495, 20.261], [10.382, 5.932, 23.856], [2.927, 5.62, 17.543], [3.53, 0.498, 18.14], [6.27, 2.314, 20.218], [2.364, 7.683, 22.094], [2.365, 0.682, 22.097], [3.705, 9.339, 20.072], [6.499, 2.425, 22.388], [7.441, 2.219, 18.41], [1.247, 9.432, 22.383], [1.372, 4.164, 18.133], [4.863, 0.561, 19.782], [10.378, 9.432, 23.858], [1.25, 2.431, 22.385], [2.688, 2.432, 23.914], [7.361, 2.568, 16.401], [2.665, 3.889, 14.128], [6.242, 5.86, 20.284], [1.098, 2.388, 20.156], [5.124, 9.428, 23.856], [9.087, 4.176, 23.486], [5.13, 2.428, 23.862], [5.132, 5.932, 23.862], [7.935, 9.428, 23.921], [2.364, 4.181, 22.099], [3.74, 5.683, 19.574], [0.036, 4.167, 19.688], [10.336, 4.177, 21.9], [2.283, 9.423, 18.58], [9.109, 4.92, 18.571], [9.691, 7.191, 16.18], [8.748, 0.586, 18.069], [1.827, 6.464, 16.021], [0.972, 0.7, 18.144], [2.978, 7.66, 14.873], [5.109, 9.68, 12.579], [5.94, 4.081, 15.862], [2.906, 5.216, 12.637], [4.853, 1.635, 11.737], [10.117, 1.444, 15.924], [5.89, 7.427, 16.281], [4.563, 8.743, 15.55], [0.644, 1.923, 11.816], [0.961, 5.721, 12.407], [6.233, 0.164, 15.194], [2.236, 2.077, 16.015], [6.377, 4.055, 18.341]]}, "structure_after_r2SCAN": {"cell_angstrom": [10.5, 10.5, 29.0], "elements": "Si Si O O O O Si Si O Si Si Si O O Si O O O O O Si Si Si O Si Si O O Si Si O Si O O O O O Si Si O O O O O O O O O O O Si O Si O O O Si O O O Si O O O O O O O O Si Si O O O O O Hf Hf Hf O O O Hf O O O O O Hf O Hf O Hf O O O O Hf O O Hf O Hf Hf Hf O O Hf Hf O Hf O O O O O Hf O O O O O Hf Hf Hf O Hf O Hf O O O O O O Hf O O O O O Hf O Hf O Ba O O O In O In In Ba Ba In O O O Ba O O", "tags": "111011101000100000101010100111110001000011100110010010100101111001100101112111111212122221212121122212221112112222121112212121122211112222221121111111111111111111", "positions_angstrom": [[1.492, 0.491, 12.087], [8.091, 1.118, 9.037], [1.905, 5.689, 9.415], [2.651, 1.291, 7.075], [6.936, 6.795, 12.387], [8.385, 9.034, 12.124], [3.904, 8.366, 12.346], [8.625, 1.405, 5.966], [9.234, 6.73, 11.109], [2.862, 2.906, 7.006], [1.826, 6.92, 8.358], [10.411, 3.842, 5.916], [3.985, 6.747, 12.892], [6.499, 3.457, 7.239], [7.624, 4.631, 7.283], [4.256, 3.054, 6.084], [7.015, 5.874, 6.459], [8.949, 10.359, 5.543], [7.27, 7.995, 10.001], [7.37, 8.236, 5.417], [9.673, 9.126, 13.148], [3.783, 0.12, 7.113], [2.24, 4.108, 9.683], [3.461, 9.398, 6.082], [7.917, 7.657, 11.415], [7.291, 8.768, 8.624], [8.755, 1.414, 7.609], [8.808, 5.209, 13.168], [10.343, 2.384, 10.484], [7.811, 3.875, 10.089], [9.247, 9.855, 14.473], [7.193, 5.194, 12.728], [2.096, 7.242, 5.212], [6.136, 8.044, 7.734], [7.091, 1.838, 5.48], [0.94, 3.106, 9.535], [9.135, 4.276, 6.829], [0.604, 6.722, 5.7], [6.324, 7.329, 6.27], [3.176, 3.6, 8.464], [2.581, 1.062, 13.159], [0.359, 9.908, 12.384], [7.208, 2.374, 9.649], [7.843, 4.937, 8.847], [9.776, 2.42, 5.334], [2.565, 8.79, 13.185], [1.619, 8.391, 9.069], [1.421, 3.504, 6.499], [3.222, 7.095, 7.535], [9.26, 3.563, 10.729], [3.409, 7.758, 6.057], [8.639, 8.682, 7.664], [9.98, 6.159, 12.448], [4.869, 7.239, 5.548], [3.622, 8.284, 10.704], [10.0, 7.893, 5.435], [8.78, 8.806, 6.016], [2.317, 0.061, 10.707], [7.026, 10.352, 8.871], [6.916, 4.42, 11.291], [3.028, 2.082, 14.466], [6.214, 4.487, 13.73], [10.112, 7.535, 13.394], [5.224, 0.85, 6.888], [3.758, 9.966, 8.574], [4.669, 1.99, 14.462], [3.098, 3.86, 11.02], [0.204, 5.249, 5.079], [0.657, 6.54, 7.317], [2.812, 9.289, 9.753], [5.748, 2.313, 6.367], [9.448, 1.093, 9.952], [3.214, 7.127, 17.78], [9.053, 1.972, 19.227], [7.881, 1.853, 23.512], [8.996, 8.982, 19.626], [7.336, 5.289, 18.175], [4.825, 3.453, 19.352], [4.621, 6.989, 19.409], [6.174, 0.003, 17.835], [0.599, 7.734, 17.657], [2.631, 5.358, 23.506], [10.231, 7.303, 19.39], [10.322, 1.856, 23.455], [7.249, 5.337, 16.16], [7.883, 5.352, 23.507], [2.624, 8.857, 23.51], [10.276, 7.108, 21.498], [9.027, 7.105, 23.085], [4.492, 5.219, 16.005], [6.44, 8.853, 21.985], [3.686, 1.773, 19.574], [9.028, 0.102, 23.087], [0.658, 5.462, 19.822], [7.554, 3.599, 21.696], [6.006, 7.059, 17.999], [7.463, 8.291, 16.213], [3.774, 0.104, 23.085], [5.026, 0.103, 21.5], [7.556, 0.1, 21.699], [2.405, 1.745, 17.936], [5.027, 7.102, 21.498], [3.774, 7.106, 23.082], [3.777, 3.605, 23.087], [10.085, 0.188, 19.302], [6.196, 8.854, 19.844], [8.557, 6.903, 18.383], [1.191, 5.358, 21.979], [7.499, 8.8, 18.187], [3.808, 3.192, 17.464], [6.441, 5.352, 21.984], [7.555, 7.104, 21.697], [5.026, 3.603, 21.502], [10.278, 0.104, 21.499], [1.029, 8.93, 19.868], [10.323, 5.357, 23.452], [2.858, 5.088, 17.174], [3.479, -0.04, 17.784], [6.225, 1.753, 19.815], [2.304, 7.108, 21.691], [2.306, 0.107, 21.694], [3.648, 8.785, 19.687], [6.44, 1.85, 21.985], [7.388, 1.652, 18.046], [1.188, 8.857, 21.98], [1.286, 3.606, 17.725], [4.823, -0.003, 19.386], [10.319, 8.857, 23.455], [1.191, 1.856, 21.982], [2.629, 1.857, 23.511], [7.362, 2.068, 16.04], [2.58, 3.58, 14.093], [6.172, 5.288, 19.883], [1.046, 1.832, 19.76], [5.065, 8.853, 23.453], [9.028, 3.601, 23.083], [5.071, 1.853, 23.459], [5.073, 5.357, 23.458], [7.876, 8.853, 23.518], [2.305, 3.606, 21.696], [3.674, 5.146, 19.181], [-0.029, 3.609, 19.295], [10.277, 3.602, 21.497], [2.23, 8.888, 18.207], [9.044, 4.326, 18.158], [9.638, 6.581, 15.863], [8.69, 0.035, 17.687], [1.794, 6.003, 15.619], [0.922, 0.15, 17.766], [2.86, 7.488, 14.781], [5.07, 9.476, 12.491], [5.864, 3.575, 15.616], [2.816, 5.021, 12.714], [4.822, 1.478, 11.683], [10.06, 1.315, 15.693], [5.855, 6.886, 15.872], [4.576, 8.36, 15.36], [0.615, 1.852, 11.785], [0.861, 5.45, 12.28], [6.313, -0.299, 14.902], [2.234, 1.583, 15.775], [6.305, 3.493, 17.941]]}, "run_times": ["melt and quench of 2 cells with the learned potential PET-MAD, 64 runs (162 atoms): 2,210 to 11,181 s each on 4 vCPUs (AMD EPYC, Intel Xeon).", "r²SCAN relaxation, 127 runs (162 atoms): 112 to 1,257 s each on 16 vCPUs (AMD EPYC, Intel Xeon).", "HSE06 single point, 4 runs (162 atoms): 539 to 985 s each on 16 vCPUs (AMD EPYC, Intel Xeon)."]}